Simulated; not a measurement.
{"formula": "GdPSe2S2", "space_group": "P-1", "property": "electric field gradients and quadrupole couplings", "method": {"name": "r²SCAN+rVV10", "program": "dft", "known_error": "In our tests on 74 crystals, none a known magnet or with a U, 83 quadrupole couplings lay typically 10% from the measured ones, but small ones can be far off, and in four salts with nearly degenerate d orbitals Fe's Mössbauer splittings were mostly 1.6 to 3 times too large."}, "notes": ["The gradients are for atoms at rest. Vzz is the tensor's principal value of largest size. A coupling is the size of eQVzz/h, for the isotope's tabulated quadrupole moment Q (Stone, IAEA, INDC(NDS)-0833, 2021). A site's number counts its element's sites in the structure's order.", "Spin–orbit coupling is left out, which can move the gradients at and beside Gd. In our tests it moved some heavy elements' by next to nothing, and Bi's in Bi₂Se₃ by over half.", "The gradient at Gd is less sure than the known error says: in our tests on three metals, Gd's was 0.4 to 1.6 times the measured one.", "The gradients are those of the magnetic state, whose order, uneven filling of the orbitals or slight distortion can give a site a gradient or an asymmetry that the structure's symmetry forbids. Where it makes a site's atoms differ, the largest is given. An NQR line leaves out the hyperfine field of that order, which would split it.", "The remaining notes are on the crystal's structure and ground state.", "The gap in r²SCAN+rVV10 is typically 20 to 30% too narrow, by our tests.", "r²SCAN+rVV10 can choose the wrong magnetic order, or give one to a crystal that really has none."], "caution": "The crystal's structure or ground state is in some doubt; see the notes after the results.", "structure": {"cell": {"a": 6.568, "b": 6.722, "c": 6.89, "alpha": 86.52, "beta": 86.98, "gamma": 85.34}, "sites": [["Gd", "2i", 0.2074, 0.2112, 0.0677], ["P", "2i", 0.3025, 0.7617, 0.7925], ["Se", "2i", 0.1092, 0.5164, 0.742], ["Se", "2i", 0.3733, 0.7617, 0.1059], ["S", "2i", 0.1036, 0.0107, 0.7408], ["S", "2i", 0.4427, 0.247, 0.3804]], "relaxed_in": "r²SCAN+rVV10", "starting_structure": "a calculated one from the Open Quantum Materials Database"}, "values": {"sites": {"Gd": {"Vzz_1e21_V_per_m2": -7.57, "asymmetry": 0.77, "isotope": "155Gd", "quadrupole_coupling_size_MHz": 232, "highest_NQR_line_MHz": 127}, "P": {"Vzz_1e21_V_per_m2": -1.82, "asymmetry": 0.38}, "Se1": {"Vzz_1e21_V_per_m2": 42.0, "asymmetry": 0.06}, "Se2": {"Vzz_1e21_V_per_m2": 40.9, "asymmetry": 0.03}, "S1": {"Vzz_1e21_V_per_m2": 16.8, "asymmetry": 0.09, "Vzz_axis": "towards a neighbouring P", "isotope": "33S", "quadrupole_coupling_size_MHz": 28.2, "highest_NQR_line_MHz": 14.1}, "S2": {"Vzz_1e21_V_per_m2": 18.1, "asymmetry": 0.17, "Vzz_axis": "towards a neighbouring P", "isotope": "33S", "quadrupole_coupling_size_MHz": 30.4, "highest_NQR_line_MHz": 15.3}}}, "ground_state": {"method": "r²SCAN+rVV10", "program": "dft", "energy_above_hull_meV_per_atom": 11, "magnetic_order": "antiferromagnetic", "kind_of_order_is_decided_in_this_method": false}, "notes_on_the_results": {"notes": ["By Löwdin's projections, S1's p orbital along the axis of Vzz holds 1.20 electrons, and the two across it 1.67 each on average; S2's p orbital along the axis of Vzz holds 1.16 electrons, and the two across it 1.69 each on average. These counts move charge from anions to cations, so they compare only between sites with like neighbours, and to about 0.03 electron. In our tests such counts followed large changes of a gradient, but not always those of about 10%.", "The remaining notes are on the crystal's structure and ground state.", "The magnetic order is undecided, since the lowest states are too close to rank with confidence.", "The gap depends on the order: in r²SCAN+rVV10 and on the same k-points, another state, with a net moment of 7.0 μB per formula unit, has a gap that is 0.11 eV narrower."]}, "run_times": {"this_property": ["r²SCAN+rVV10 single point with electric field gradients (24 atoms, 64 k-points, spin-polarised): 13 min on 16 vCPUs (Intel Xeon).", "r²SCAN+rVV10 single point (24 atoms, 64 k-points, spin-polarised): 9.7 min on 16 vCPUs (Intel Xeon).", "Together these used 6.1 vCPU-hours."]}}